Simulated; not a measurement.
{"formula": "Y2MoO3(SeO3)3", "space_group": "P-1", "property": "orbital make-up of the electronic states", "method": {"name": "r²SCAN, with Löwdin's projections of the states", "program": "our DFT code", "known_error": "In our tests on 61 crystals, our DFT code and VASP agreed within 0.05 eV on a centre and 1 point on a share nine times in ten, but another choice of orbitals often changes a share by 10 to 60% of itself, and typically moves a centre by 0.1 eV, or by 0.3 for an early metal's d and 0.7 for a metal's p."}, "notes": ["Our DFT code projects the states on free atoms' orbitals, made orthogonal by Löwdin's method, and our own script averages over energy, so counts and shares are approximate.", "A shell's centre is the mean energy of the middle 80% of its filled states, over all its element's atoms, and its marks are the means around their 10% and 90% points. Its count includes its share of the bonds, so a formally empty shell has one too.", "What a shell has below the lowest energy that is counted, as in the 2s bands of N, O and F, is left out, so its count can be short.", "Energies are from the valence-band top, and states are counted down to −12 eV. A shell may have gaps between its marks, so its centre is a mean and needn't be a level. Weight in a distant band can pull a mark far out, and the centre too.", "The shares of the highest filled and the lowest empty state are means over any states that are degenerate with them. Those within 0.3 eV can differ, since a flatter band nearby can outweigh that state.", "The rest of the states lies in shells that aren't named, such as most elements' outer s, or in no orbital, as between the atoms. Most metals' empty p shells aren't projected on, so their neighbours' counts and shares take in part of that weight.", "The d shell of Y is wide enough to take in part of the neighbours' states, so its weight in the filled states can be too high.", "These states are calculated without spin–orbit coupling, which would split Se 4p.", "The remaining notes are on the crystal's structure and ground state.", "In a wide-gap oxide of Ti, V, Nb, Ta, Mo or W, the gap in r²SCAN is typically 0 to 15% below the measured edge of absorption, by our tests."], "values": {"filled_shells": {"Y 4d": {"electrons_per_atom": 1.1, "centre_eV": -3.42, "lower_mark_eV": -6.6, "upper_mark_eV": -1.3}, "Mo 4d": {"electrons_per_atom": 3.4, "centre_eV": -4.27, "lower_mark_eV": -5.9, "upper_mark_eV": -2.7}, "Se 4p": {"electrons_per_atom": 2.1, "centre_eV": -4.81, "lower_mark_eV": -6.4, "upper_mark_eV": -1.1}, "O 2p": {"electrons_per_atom": 4.8, "centre_eV": -2.7, "lower_mark_eV": -5.8, "upper_mark_eV": -0.8}}, "shares_within_0.3_eV_of_the_valence_band_top_percent": {"O 2p": 75, "Se 4p": 10, "Y 4d": 1, "Mo 4d": 1, "the rest": 12}, "shares_within_0.3_eV_of_the_conduction_band_bottom_percent": {"Mo 4d": 53, "O 2p": 30, "Se 4p": 7, "Y 4d": 3, "the rest": 6}, "shares_of_the_highest_filled_state_percent": {"O 2p": 77, "Se 4p": 10, "Y 4d": 1, "Mo 4d": 1, "the rest": 12}, "shares_of_the_lowest_empty_state_percent": {"Mo 4d": 54, "O 2p": 28, "Se 4p": 7, "Y 4d": 5, "the rest": 6}}, "structure": {"cell": {"a": 6.513, "b": 7.086, "c": 10.783, "alpha": 84.84, "beta": 73.19, "gamma": 86.46}, "sites": [["Y", "2i", 0.2027, 0.1825, 0.1686], ["Y", "2i", 0.2676, 0.3608, 0.4909], ["Mo", "2i", 0.2782, 0.1077, 0.7946], ["Se", "2i", 0.2026, 0.6604, 0.2167], ["Se", "2i", 0.2123, 0.8599, 0.5064], ["Se", "2i", 0.3424, 0.6368, 0.8578], ["O", "2i", 0.0402, 0.1916, 0.393], ["O", "2i", 0.0593, 0.8723, 0.1959], ["O", "2i", 0.0816, 0.6001, 0.3816], ["O", "2i", 0.1, 0.4996, 0.149], ["O", "2i", 0.1775, 0.8287, 0.8208], ["O", "2i", 0.2133, 0.1665, 0.9549], ["O", "2i", 0.2817, 0.0381, 0.5831], ["O", "2i", 0.3062, 0.3255, 0.7011], ["O", "2i", 0.3585, 0.662, 0.5403], ["O", "2i", 0.4269, 0.3453, 0.2706], ["O", "2i", 0.4499, 0.7282, 0.9617], ["O", "2i", 0.4533, 0.9752, 0.2323]], "relaxed_in": "r²SCAN", "starting_structure": "a measured one from the Crystallography Open Database"}, "ground_state": {"method": "r²SCAN", "program": "our DFT code", "energy_above_hull_meV_per_atom": 0, "magnetic_order": "none"}, "run_times": {"this_property": ["Our DFT code, r²SCAN single point with density of states (36 atoms, 48 k-points, 432-point k-mesh for the density of states): 1.9 min on 16 vCPUs (AMD EPYC)."]}}